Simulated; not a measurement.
{"formula": "Bi4Ta2O11", "space_group": "P-1", "property": "band gap", "method": {"name": "HSE06, without phonons or spin–orbit coupling, but for the values that name the coupling", "program": "dft"}, "notes": ["HSE06's band edges were sought on its k-mesh, at points where the ground state's bands lie at or near their edges, and where its own levels pointed to a narrower gap. So a place that symmetry doesn't fix is usually taken from those bands, and is only rough.", "The change that spin–orbit coupling makes to the gap is from HSE06 made self-consistent with it.", "HSE06's band edges weren't searched for again with the coupling, so its gap with that may really be narrower.", "Coordinates of k are in the reciprocal axes of the conventional cell."], "caution": "The crystal's structure or ground state is in some doubt; see the notes after the results.", "structure": {"cell": {"a": 6.613, "b": 7.668, "c": 9.942, "alpha": 79.01, "beta": 89.57, "gamma": 89.87}, "sites": [["Bi", "2i", 0.0679, 0.0488, 0.3169], ["Bi", "2i", 0.1096, 0.5459, 0.3317], ["Bi", "2i", 0.2491, 0.8732, 0.023], ["Bi", "2i", 0.2644, 0.3749, 0.0196], ["Ta", "2i", 0.4105, 0.2024, 0.6906], ["Ta", "2i", 0.4155, 0.703, 0.6865], ["O", "2i", 0.0408, 0.0875, 0.1049], ["O", "2i", 0.0947, 0.6131, 0.118], ["O", "2i", 0.1316, 0.2576, 0.651], ["O", "2i", 0.1315, 0.6565, 0.673], ["O", "2i", 0.2832, 0.2691, 0.2623], ["O", "2i", 0.2862, 0.8542, 0.2629], ["O", "2i", 0.3428, 0.9464, 0.713], ["O", "2i", 0.3884, 0.1754, 0.8947], ["O", "2i", 0.4123, 0.6335, 0.9014], ["O", "2i", 0.4821, 0.4537, 0.685], ["O", "2i", 0.4941, 0.7823, 0.4998]], "relaxed_in": "r²SCAN", "starting_structure": "a calculated one from the Materials Project"}, "values": {"band_gap_eV": 4.07, "gap_type": "indirect, but nearly direct", "valence_top_at": "near k = (0.13, −0.11, 0.08)", "conduction_bottom_at": "Γ", "least_direct_gap_eV": 4.08, "least_direct_gap_at": "Γ", "band_gap_with_spin_orbit_eV": 3.65, "gap_type_with_spin_orbit": "indirect", "least_direct_gap_with_spin_orbit_eV": 3.69}, "ground_state": {"method": "r²SCAN", "program": "dft", "energy_above_hull_meV_per_atom": 0, "band_gap_eV": 3.29, "band_gap_with_spin_orbit_eV": 2.91, "magnetic_order": "none"}, "notes_on_the_results": {"notes": ["At their nearest, the two edges' k-points lie 0.17 Å⁻¹ apart.", "The remaining notes are on the crystal's structure and ground state.", "The ground state's band edges weren't searched for again with spin–orbit coupling, so its gap with that may be too wide."], "on_the_method": {"known_error": "In our tests on 35 oxides of early transition metals to which it gave over 4 eV, HSE06's gap was always wider than the measured one, mostly an edge of absorption, by 1.0 eV on average."}}, "run_times": {"this_property": ["HSE06 single point with band energies, 2 runs (34 atoms, bands at 2 k-points): 42 s (8 k-points) and 86 s (18 k-points) on 16 vCPUs (Intel Xeon).", "HSE06+SOC single point with band energies (34 atoms, 8 k-points, bands at 2 k-points): 2.6 min on 32 vCPUs (AMD EPYC).", "Together these used 1.9 vCPU-hours."]}}